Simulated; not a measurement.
{"material": "amorphous SiO₂/largely crystalline HfO₂ with an oxide layer of 75% Gd and 25% Ba", "family": "dipole layers between amorphous silica and largely crystalline hafnia", "design": {"dopant": "Ba", "codopant": "Gd", "share": 75}, "added_cations_1e14_per_cm2": {"Ba": 1.81, "Gd": 5.44}, "method": "Learned potentials made this structure. NEP89 quenched the two films, and PET-MAD relaxed them, and then, with every mass set to 25 u, melted the middle of the stack at 5000 K, held it at 3200 K for 4.5 ps, cooled it to 1400 K in 9 ps and then to 100 K, and relaxed it. r²SCAN in VASP at 420 eV (PAW, Γ point, dipole correction) then relaxed it for up to 12 steps, towards 0.12 eV/Å. Atoms tagged 0 stayed where the potentials put them, and those tagged 2 moved as one body. A threshold shift is the vacuum step of a blank, which is the same stack with a layer of HfO₂, less this stack's. The learned potential is poor for open 4f shells, so it melted Y in place of Gd, and only the DFT relaxation tells the two apart. There Gd is trivalent, with its 4f electrons held in the core, so their levels are left out of the gap. Our DFT code has no PAW file of Eu, Gd or Yb with 4f in the core, so VASP calculated these cells. The undoped ones are our DFT code's.", "check_against_measurements": "This method missed its check: for six elements, differences between mean shifts were 0.32 V off, where 0.25 was allowed and predicting no change gives 0.44. That supports a large change's direction, and not its size. The other quantities are unchecked. No measured shift was compared for Ba. Measured with Gd alone, in other stacks: about −0.35 V from a cap of unknown dose, though +0.11 V without the gate's silicon overlayer (Caraveo-Frescas et al., Applied Physics Letters, 2012).", "limits": "There is no silicon channel, gate metal or fixed charge, and the layer was put at the interface by hand. The potentials have no explicit long-range electrostatics. PET-MAD's energies favour large dipoles more than r²SCAN's do, so it probably exaggerates differences between layers. The slab's free faces can set its gap. The melt's height is fixed by an assumed volume for each oxide, which the added thickness mostly repeats.", "note": "This is one small glass. Its step scatters from glass to glass by 0.6 to 1.2 V, depending on the layer, so only the mean of many is a prediction. A state's shares are of its weight inside VASP's PAW spheres, and another division would give other shares.", "zero_of_the_shifts": "The blank only adds HfO₂ to HfO₂, which should shift nothing, yet its vacuum step lies 0.26 ± 0.05 V from that of the stack with no layer, for an unknown cause. So the zero of these shifts is unsure by about that much, and those from the blank were mostly more negative than the measured ones.", "threshold_shift_of_all_cells_V": {"mean": -0.857, "standard_error": 0.074, "cells": 128, "mean_from_the_stack_with_no_layer": -0.592}, "r2SCAN": {"vacuum_step_hafnia_less_silica_eV": -0.529, "slab_gap_eV": 4.285, "highest_filled_state_shares": {"O": 0.95, "Si": 0.0, "Hf": 0.05, "Gd": 0.0, "Ba": 0.0}, "lowest_empty_state_shares": {"O": 0.25, "Si": 0.05, "Hf": 0.07, "Gd": 0.6, "Ba": 0.02}, "threshold_shift_V": -1.173, "largest_force_left_eV_per_angstrom": 0.062, "dopants": {"Ba": {"effective_coordination_number": 5.09, "oxygen_bond_angstrom": 2.72, "share_of_its_oxygens_on_Si": 0.5, "share_of_its_oxygens_on_Hf": 0.58}, "Gd": {"effective_coordination_number": 5.55, "oxygen_bond_angstrom": 2.294, "share_of_its_oxygens_on_Si": 0.57, "share_of_its_oxygens_on_Hf": 0.54}}, "Si_O_Si_bridges": 39, "oxygens_on_one_Si": 18, "O_O_bonds": 0}, "structure_from_the_learned_potentials": {"cell_angstrom": [10.5, 10.5, 29.0], "elements": "O O O O O Si Si Si Si O Si Si O O O O O O O O Si Si O O Si Si O O O O Si O O Si Si O O Si O O Si Si Si Si O Si O O O O O O Si Si O O O Si O O O O O Si O O O O O Si O O Hf O Hf Hf Hf Hf O O O O O O O O O O O Hf O O O O O O O O O O O O O O Hf Hf Hf O O O O O Hf Hf Hf O O O O O Hf Hf Hf Hf Hf Hf O Hf O Hf Hf O O O O O Hf Hf O O Hf O O O O O Gd Gd O Gd O O Gd O O O Gd Ba O Gd Ba O O", "tags": "0110100111100100111001010110001111000011111110111000011100000000001110012211112111212112212221211212122112122121212112121221222211221111212221121111111111111111111", "positions_angstrom": [[1.5, 6.109, 8.41], [8.559, 10.272, 12.038], [5.816, 0.436, 10.766], [9.453, 1.032, 5.083], [9.058, 9.068, 9.744], [4.208, 8.184, 6.088], [9.647, 2.476, 5.878], [9.346, 10.357, 10.621], [8.718, 9.049, 13.123], [3.624, 9.524, 10.214], [7.246, 4.235, 9.496], [3.072, 6.487, 8.277], [7.533, 4.379, 7.779], [9.204, 2.707, 12.804], [8.498, 3.562, 5.465], [2.8, 2.696, 7.402], [2.252, 1.51, 9.687], [0.31, 2.908, 10.648], [6.165, 6.378, 15.3], [9.347, 2.106, 7.441], [7.524, 4.675, 6.193], [9.648, 3.619, 11.531], [7.769, 8.031, 7.522], [0.397, 0.189, 10.973], [6.704, 9.218, 7.552], [0.352, 7.193, 8.727], [9.898, 6.642, 9.916], [3.265, 4.152, 5.318], [8.193, 6.123, 5.809], [9.105, 8.671, 5.282], [1.184, 1.595, 10.884], [3.73, 0.053, 13.092], [8.929, 1.025, 9.575], [3.363, 1.623, 12.857], [9.963, 10.041, 5.595], [0.976, 9.902, 5.075], [5.645, 8.907, 6.367], [2.952, 1.328, 8.267], [4.262, 2.409, 11.73], [3.648, 5.7, 15.06], [4.686, 6.936, 15.434], [2.556, 8.318, 10.212], [5.824, 1.946, 11.414], [2.019, 6.099, 14.949], [10.262, 4.849, 12.438], [2.338, 2.895, 5.846], [6.38, 2.983, 10.248], [3.419, 6.966, 9.806], [6.607, 5.659, 9.822], [3.351, 7.867, 7.441], [0.69, 3.065, 5.713], [9.98, 10.101, 7.217], [4.397, 5.188, 5.956], [4.947, 10.207, 9.641], [5.964, 9.051, 9.018], [3.459, 2.36, 14.306], [5.934, 4.643, 5.753], [2.359, 10.478, 5.69], [3.961, 5.355, 7.524], [3.424, 9.337, 5.268], [2.252, 0.192, 7.322], [2.692, 1.472, 5.096], [4.458, 0.77, 8.531], [8.807, 7.499, 6.415], [10.143, 7.243, 7.278], [4.354, 6.725, 5.341], [1.278, 8.467, 9.192], [8.619, 4.106, 10.379], [1.839, 1.741, 12.36], [9.003, 0.622, 7.998], [7.481, 0.161, 7.569], [10.28, 8.836, 13.591], [3.996, 5.041, 23.496], [5.146, 3.29, 23.921], [7.954, 8.582, 19.69], [5.728, 3.096, 18.431], [0.212, 6.814, 18.35], [2.586, 8.631, 19.831], [10.396, 3.3, 23.925], [10.22, 2.458, 15.922], [2.113, 1.923, 17.756], [1.845, 3.316, 20.149], [2.704, 3.298, 23.872], [9.099, 10.163, 19.034], [5.466, 5.042, 22.107], [9.678, 7.633, 16.878], [6.715, 6.74, 20.311], [5.465, 8.543, 22.104], [10.392, 10.299, 23.92], [5.54, 6.576, 18.688], [7.95, 10.298, 23.87], [7.992, 8.547, 21.913], [5.467, 1.545, 22.102], [9.4, 3.074, 19.537], [2.701, 10.295, 23.867], [1.599, 10.362, 20.323], [2.05, 10.323, 15.681], [2.745, 1.55, 21.912], [4.436, 7.38, 17.012], [2.743, 8.549, 21.908], [7.011, 7.88, 18.04], [5.143, 10.294, 23.917], [5.141, 6.792, 23.92], [9.469, 5.15, 17.938], [9.957, 3.735, 14.434], [1.331, 10.3, 22.394], [2.695, 1.487, 19.683], [7.994, 5.046, 21.915], [10.392, 6.796, 23.921], [4.856, 2.861, 16.615], [7.949, 6.8, 23.87], [1.447, 6.834, 20.261], [6.585, 3.294, 22.395], [8.145, 1.346, 19.714], [1.334, 3.3, 22.396], [3.547, 9.904, 18.598], [8.391, 4.652, 15.033], [7.996, 1.549, 21.914], [6.871, 10.254, 20.309], [7.953, 3.297, 23.872], [2.759, 5.204, 19.785], [3.994, 8.543, 23.493], [9.244, 8.547, 23.498], [8.304, 4.854, 19.71], [6.58, 6.794, 22.396], [9.247, 5.046, 23.499], [2.7, 6.799, 23.863], [3.999, 1.544, 23.496], [1.591, 5.274, 18.171], [3.376, 1.596, 16.165], [6.582, 10.295, 22.395], [0.215, 8.549, 22.108], [4.527, 1.948, 19.451], [6.883, 3.359, 20.249], [3.932, 7.08, 19.769], [1.985, 7.552, 15.725], [9.248, 1.549, 23.499], [3.113, 9.024, 16.809], [0.217, 1.552, 22.108], [2.745, 5.044, 21.91], [1.33, 6.798, 22.392], [8.399, 7.668, 12.26], [1.561, 8.393, 18.111], [0.215, 5.048, 22.106], [7.242, 1.825, 18.071], [6.9, 5.024, 18.145], [8.068, 6.274, 16.486], [5.663, 10.202, 14.174], [1.748, 6.613, 13.458], [0.09, 6.934, 12.077], [7.701, 9.363, 14.336], [9.251, 6.916, 19.759], [0.358, 3.428, 17.795], [1.011, 4.888, 15.323], [4.613, 0.055, 16.082], [4.331, 8.303, 14.595], [7.763, 7.415, 10.134], [9.806, 10.157, 16.362], [6.329, 1.684, 12.942], [2.127, 8.915, 13.745], [5.844, 3.893, 14.406], [4.457, 4.758, 18.86], [1.892, 8.273, 11.653]]}, "structure_after_r2SCAN": {"cell_angstrom": [10.5, 10.5, 29.0], "elements": "O O O O O Si Si Si Si O Si Si O O O O O O O O Si Si O O Si Si O O O O Si O O Si Si O O Si O O Si Si Si Si O Si O O O O O O Si Si O O O Si O O O O O Si O O O O O Si O O Hf O Hf Hf Hf Hf O O O O O O O O O O O Hf O O O O O O O O O O O O O O Hf Hf Hf O O O O O Hf Hf Hf O O O O O Hf Hf Hf Hf Hf Hf O Hf O Hf Hf O O O O O Hf Hf O O Hf O O O O O Gd Gd O Gd O O Gd O O O Gd Ba O Gd Ba O O", "tags": "0110100111100100111001010110001111000011111110111000011100000000001110012211112111212112212221211212122112122121212112121221222211221111212221121111111111111111111", "positions_angstrom": [[1.5, 6.109, 8.41], [8.494, 10.347, 12.053], [5.867, 0.513, 10.742], [9.453, 1.032, 5.083], [9.117, 9.126, 9.79], [4.208, 8.184, 6.088], [9.647, 2.476, 5.878], [9.331, 10.438, 10.655], [8.786, 9.151, 13.163], [3.699, 9.53, 10.205], [7.272, 4.317, 9.457], [3.072, 6.487, 8.277], [7.533, 4.379, 7.779], [9.237, 2.973, 12.858], [8.498, 3.562, 5.465], [2.8, 2.696, 7.402], [2.226, 1.495, 9.676], [0.261, 2.946, 10.585], [6.371, 6.726, 15.039], [9.347, 2.106, 7.441], [7.524, 4.675, 6.193], [9.706, 3.759, 11.508], [7.769, 8.031, 7.522], [0.362, 0.297, 11.062], [6.704, 9.218, 7.552], [0.366, 7.215, 8.715], [9.911, 6.702, 9.91], [3.265, 4.152, 5.318], [8.193, 6.123, 5.809], [9.105, 8.671, 5.282], [1.179, 1.677, 10.879], [3.84, 0.312, 12.946], [8.904, 1.06, 9.57], [3.446, 1.87, 12.739], [9.963, 10.041, 5.595], [0.976, 9.902, 5.075], [5.645, 8.907, 6.367], [2.952, 1.328, 8.267], [4.294, 2.551, 11.51], [3.858, 6.018, 14.988], [4.899, 7.279, 15.238], [2.59, 8.37, 10.156], [5.856, 2.081, 11.275], [2.238, 6.41, 14.932], [10.514, 4.95, 12.311], [2.338, 2.895, 5.846], [6.438, 3.02, 10.071], [3.42, 6.983, 9.801], [6.59, 5.721, 9.79], [3.351, 7.867, 7.441], [0.69, 3.065, 5.713], [9.98, 10.101, 7.217], [4.397, 5.188, 5.956], [4.996, 10.246, 9.644], [5.997, 9.076, 9.029], [3.635, 2.69, 14.132], [5.934, 4.643, 5.753], [2.359, 10.478, 5.69], [3.961, 5.355, 7.524], [3.424, 9.337, 5.268], [2.252, 0.192, 7.322], [2.692, 1.472, 5.096], [4.458, 0.77, 8.531], [8.807, 7.499, 6.415], [10.143, 7.243, 7.278], [4.354, 6.725, 5.341], [1.313, 8.496, 9.126], [8.605, 4.271, 10.432], [1.884, 1.93, 12.319], [9.003, 0.622, 7.998], [7.481, 0.161, 7.569], [10.373, 9.024, 13.515], [4.312, 5.696, 23.257], [5.462, 3.945, 23.682], [8.236, 9.221, 19.464], [6.007, 3.714, 18.204], [0.493, 7.432, 18.151], [2.885, 9.257, 19.612], [10.712, 3.954, 23.686], [10.368, 2.869, 15.85], [2.414, 2.456, 17.544], [2.147, 3.96, 19.897], [3.02, 3.952, 23.633], [9.383, 10.806, 18.835], [5.783, 5.696, 21.868], [9.963, 8.255, 16.704], [7.015, 7.383, 20.091], [5.782, 9.198, 21.866], [10.709, 10.953, 23.681], [5.843, 7.179, 18.492], [8.267, 10.952, 23.631], [8.309, 9.202, 21.674], [5.783, 2.199, 21.863], [9.668, 3.714, 19.35], [3.017, 10.949, 23.628], [1.948, 11.005, 20.088], [2.324, 10.745, 15.519], [3.061, 2.204, 21.674], [4.737, 7.833, 16.788], [3.06, 9.203, 21.669], [7.269, 8.516, 17.833], [5.459, 10.948, 23.678], [5.457, 7.446, 23.681], [9.756, 5.788, 17.759], [10.172, 4.089, 14.352], [1.648, 10.954, 22.156], [2.998, 2.148, 19.482], [8.31, 5.7, 21.676], [10.708, 7.45, 23.682], [5.138, 3.332, 16.4], [8.265, 7.455, 23.632], [1.744, 7.473, 20.043], [6.901, 3.948, 22.156], [8.419, 1.987, 19.492], [1.651, 3.955, 22.158], [3.897, 10.398, 18.326], [8.707, 5.176, 14.862], [8.312, 2.204, 21.675], [7.17, 10.902, 20.084], [8.269, 3.952, 23.633], [3.065, 5.86, 19.558], [4.31, 9.197, 23.254], [9.56, 9.201, 23.259], [8.59, 5.486, 19.487], [6.897, 7.448, 22.157], [9.563, 5.7, 23.26], [3.016, 7.453, 23.624], [4.315, 2.198, 23.257], [1.908, 5.925, 17.96], [3.696, 2.023, 16.014], [6.898, 10.949, 22.156], [0.532, 9.203, 21.869], [4.834, 2.535, 19.206], [7.16, 3.997, 20.014], [4.218, 7.694, 19.531], [2.215, 7.894, 15.656], [9.564, 2.203, 23.26], [3.388, 9.459, 16.621], [0.533, 2.207, 21.87], [3.061, 5.698, 21.672], [1.646, 7.452, 22.153], [8.435, 7.75, 12.34], [1.824, 9.013, 17.92], [0.531, 5.702, 21.867], [7.532, 2.471, 17.844], [7.185, 5.649, 17.925], [8.322, 6.919, 16.233], [5.864, 10.482, 13.98], [1.88, 6.854, 13.436], [0.182, 7.095, 12.073], [7.847, 9.465, 14.428], [9.535, 7.582, 19.546], [0.675, 4.035, 17.608], [1.234, 5.187, 15.334], [4.894, 0.461, 15.855], [4.487, 8.609, 14.363], [7.778, 7.467, 10.205], [10.117, 10.747, 16.247], [6.409, 1.953, 12.788], [2.243, 9.207, 13.638], [6.213, 4.252, 14.19], [4.756, 5.363, 18.657], [1.917, 8.427, 11.579]]}, "run_times": ["melt and quench of 2 cells with the learned potential PET-MAD, 64 runs (163 atoms): 2,073 to 5,103 s each on 4 vCPUs (AMD EPYC, Intel Xeon).", "r²SCAN relaxation in VASP, 128 runs (163 atoms): 1,079 to 4,768 s each on 16 vCPUs (AMD EPYC, Intel Xeon).", "HSE06 single point in VASP, 4 runs (163 atoms): 1,829 to 2,457 s each on 16 vCPUs (AMD EPYC, Intel Xeon)."]}